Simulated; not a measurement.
{"formula": "Tl2CrO4", "space_group": "C2/m", "property": "band gap", "method": {"name": "HSE06, without phonons or spin–orbit coupling, but for the values that name the coupling", "program": "dft", "known_error": "We have no test on chromates, and in our tests on 35 oxides of other early transition metals with wide gaps, HSE06 lay 1.0 eV above the measured edge of absorption on average."}, "notes": ["The chromate ion also absorbs light below this gap, by an excitation within the ion, so the gap is no edge of absorption.", "The change that spin–orbit coupling makes to the gap is from HSE06 made self-consistent with it."], "values": {"band_gap_eV": 3.15, "gap_type": "direct", "valence_top_at": "Γ", "conduction_bottom_at": "Γ", "least_direct_gap_eV": 3.15, "band_gap_with_spin_orbit_eV": 3.1, "least_direct_gap_with_spin_orbit_eV": 3.1}, "structure": {"cell": {"a": 12.757, "b": 5.795, "c": 14.706, "beta": 113.42}, "sites": [["Tl", "4i", 0.0058, 0, 0.1331], ["Tl", "4i", 0.1225, 0, 0.6323], ["Tl", "4i", 0.3174, 0, 0.8875], ["Tl", "4i", 0.4228, 0, 0.6133], ["Cr", "4i", 0.2235, 0, 0.3615], ["Cr", "4i", 0.3604, 0, 0.1419], ["O", "4i", 0.1723, 0, 0.4475], ["O", "4i", 0.2264, 0, 0.0641], ["O", "4i", 0.3637, 0, 0.4136], ["O", "4i", 0.4432, 0, 0.0796], ["O", "8j", 0.1106, 0.2647, 0.7889], ["O", "8j", 0.1782, 0.2328, 0.2915]], "relaxed_in": "r²SCAN", "starting_structure": "a measured one from the Crystallography Open Database"}, "ground_state": {"method": "r²SCAN", "program": "dft", "energy_above_hull_meV_per_atom": 0, "band_gap_eV": 2.41, "band_gap_with_spin_orbit_eV": 2.37, "magnetic_order": "none"}, "run_times": {"this_property": ["HSE06 single point with band energies (28 atoms, 25 k-points, bands at 7 k-points): 65 s on 16 vCPUs (AMD EPYC).", "HSE06 single point (28 atoms, 9 k-points): 16 s on 16 vCPUs (AMD EPYC).", "HSE06+SOC single point (28 atoms, 9 k-points): 54 s on 32 vCPUs (AMD EPYC).", "Together these used 50 vCPU-minutes."]}}